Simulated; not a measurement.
{"property": "adsorption energy", "adsorbate": "Ru(C6H6)(chd)", "adsorbate_name": "(benzene)(1,3-cyclohexadiene)ruthenium", "adsorbate_formula": "C12H14Ru", "surface": "bare monoclinic WO₃(001)", "series": ["Adsorption of compounds of Ru on bare monoclinic WO₃(001), changing the ligands", "Adsorption of Ru(C6H6)(chd) on bare oxides, changing the oxide"], "definition": "The energy of the slab with one adsorbate, less those of the relaxed clean slab and the free adsorbate, so that a negative one means binding. It has no zero-point, thermal or spin–orbit term.", "method": "Plane-wave PAW DFT, with a dipole correction and Gaussian smearing of 0.01 eV, extrapolated to none. r²SCAN+rVV10 relaxed the slabs at a cutoff of 570 eV with a shifted 2×2 mesh. rev-vdW-DF2, RPBE-D3 and HSE06-D3 are self-consistent single points on those structures, at 510 eV. D3 is the dftd3 library's, with zero damping for RPBE and Becke–Johnson damping for HSE06. The free adsorbate is in a box, at Γ, relaxed from a conformer that the learned potential OrbMol chose. The DFT code's cutoffs are the middle of a smooth edge, and its single points have its search for lower electronic states. Its runs with the adsorbate are spin-polarised, with a free moment. This state may have a partly filled band, so it and the clean slab also had single points with a shifted 4×4 mesh. Those lower its energy in r²SCAN+rVV10 by 0.16 eV (13% of the first value), and give the values here. The structures were relaxed on the first mesh, from which the levels, moments and other properties come too. The lowest few structures were ranked again on the denser mesh, which gives the other relaxed structures' energies.", "slab": "The slab was cut from the bulk crystal, with 4 layers of octahedra, of which the lowest 2 are held. Half of the outer W keep their upright O. Its back is bare and relaxed. Its cell has 96 O and 32 W, and one adsorbate on one side, which is 0.92 per nm².", "search": "The learned potential PET-MAD with D3 and another learned potential proposed poses from 240 starts and 48 further moves. DFT took a few steps in 14 trials, and went on to relax 4. The search was for the whole molecule, and didn't look for its reactions, whose products may lie much lower. A further search with PET-MAD, from 80 more starts, let the molecule's ligands slip on its metal, and DFT's trials include its best whole poses. Starts were put in contact, so a barrier may lie between the gas and a structure here.", "known_errors": "Against 25 measured energies of small molecules on bare MgO, TiO₂ and ZnO, r²SCAN+rVV10 passed our check. It missed them by 0.12 eV on average (20% of their mean), always binding too strongly, and changes between like cases by 0.08 eV (23%). The other methods' errors in the energies were 9% in rev-vdW-DF2, 17% in RPBE-D3, 24% in HSE06-D3 and 19% in ωB97M-V. None of those adsorbates had Ru, so this case counts as unchecked. In 76 adsorptions of molecules on silicon and, less often, its oxide and nitride, mostly weak ones, the mean differences from our values corrected to CCSD(T) were 8% (0.05 eV) for r²SCAN+rVV10, 10% for rev-vdW-DF2, 12% for ωB97M-V, 15% for RPBE-D3 and 17% for HSE06-D3. In 70 random cases, two searches that were at least as thorough as this one differed by over 0.05 eV in five (by up to 1.2 eV, or about 50%), and in a sixth only one of them found a minimum with the molecule whole. So a lower structure is missed in a few per cent or more. In 25 cases, 1.3 to 2 times the area moved the energy by 0.02 eV on average (1%), and 0.19 at most. In 27 cases on nine crystalline faces, a slab half as thick again moved it by 0.01 eV on average (1%) and 0.08 at most, but on rutile TiO₂(110) the thickness moved it by up to 0.3 eV (12%).", "notes": ["The crystal's relaxed lattice is up to 2.5% from the measured one (Acta Cryst. B 25, 1420), and the slab's W planes lie 3 to 4% further apart than in that relaxed crystal."], "doubts": ["Some of these results are doubtful; see the notes after them."], "why_null": {"HSE06-D3": "It was run only on the first mesh, which is too coarse for this state."}, "energy_from_the_free_adsorbate_on_the_first_mesh_which_is_too_coarse_eV": {"r²SCAN+rVV10": -1.28, "rev-vdW-DF2": -1.02, "RPBE-D3": -1.25, "HSE06-D3": -1.38}, "in_r²SCAN+rVV10": {"geometry": {"about": "A bond here is a distance within 0.4 Å of the sum of two covalent radii, or 0.3 Å with H.", "binding": "No atom of it is within bonding distance of the surface, and it has no ordinary hydrogen bond.", "pair_that_comes_nearest_to_a_bond_ang": {"adsorbate H to surface W": 2.68}, "height_of_its_lowest_C_over_the_outermost_O_ang": 0.9, "its_most_changed_bonds_free_and_adsorbed_ang": {"Ru–C": [[2.213, 2.3], [2.157, 2.209], [2.211, 2.245], [2.158, 2.192]], "C–C": [[1.433, 1.41], [1.433, 1.416], [1.516, 1.504], [1.419, 1.411]]}, "largest_move_in_the_slab_but_for_H_ang": {"O": 0.08}, "shortest_distance_to_its_periodic_images_ang": 5.06}, "parts_of_the_energy_on_the_first_mesh_eV": {"straining_the_slab": 0.11, "straining_the_adsorbate": 0.39, "between_its_periodic_images_without_the_slab": -0.02, "joining_the_two_in_those_shapes": -1.76}, "rVV10's_term_within_the_whole_eV": -0.61, "bader_charges_e": {"net_on_the_adsorbate's_atoms": 0.83}, "dipole_of_the_free_adsorbate_debye": 1.5, "shift_of_the_vacuum_level_on_adsorption_eV": -3.05, "moments_muB": {"free_adsorbate": 0.0, "clean_slab": 0.0, "slab_with_the_adsorbate": 0.0, "of_which_on_the_adsorbate_by_hirshfeld": 0.85, "largest_on_an_atom_of_the_slab": {"W": -0.1}}, "other_relaxed_structures": [{"binding": "Its Ru is bonded to 1 O of the surface.", "closest_bonds": ["adsorbate Ru (which had bonds to 10 C) to surface O (which had bonds to 1 W), 2.38 Å"], "moment_muB": 2.0, "energy_from_the_same_zero_eV": -1.38}], "structure": {"about": "In Å, from the slab's nearest atom, with z along the outward normal.", "cell_ang": [[10.416, 0.0, 0.0], [-0.042, 10.416, 0.0], [0.0, 0.0, 37.0]], "adsorbate": ["Ru 1.62 -1.74 4.30", "C 0.09 -0.10 4.24", "C 0.95 0.06 3.12", "C 2.34 0.20 3.31", "C 2.89 0.08 4.60", "C 2.04 -0.07 5.72", "C 0.64 -0.13 5.54", "H -0.97 -0.22 4.07", "H 0.52 0.05 2.13", "H 2.99 0.29 2.45", "H 3.97 0.11 4.73", "H 2.46 -0.16 6.71", "H -0.01 -0.28 6.39", "C 3.12 -4.24 3.69", "C 1.96 -4.16 2.68", "C 0.75 -3.47 3.24", "C 0.43 -3.52 4.61", "C 1.53 -3.50 5.52", "C 2.83 -3.46 4.94", "H 3.31 -5.29 3.96", "H 4.04 -3.88 3.23", "H 2.31 -3.60 1.80", "H 1.67 -5.16 2.34", "H -0.06 -3.27 2.54", "H -0.58 -3.41 4.97", "H 1.36 -3.39 6.59", "H 3.66 -3.27 5.61"], "nearest_atoms_of_the_slab": ["O 0.00 0.00 0.00", "O -1.49 -1.44 1.78", "O 2.78 -2.86 -0.48", "O 4.02 -1.82 1.75", "O 2.57 -0.24 0.04", "O 0.24 -2.67 0.02", "O 3.70 -6.71 1.78", "W 1.34 -4.05 -0.65", "O 0.06 -5.25 0.06", "O 2.59 -5.45 -0.41", "W -1.25 -1.45 0.09", "W 1.42 1.08 -0.67", "W 4.04 -1.51 0.07", "O 5.25 -0.04 0.07", "O -1.13 -7.01 1.80", "O 2.81 2.30 -0.44", "O 0.24 2.52 -0.40", "W 3.99 -6.65 0.10", "O 5.23 -5.20 0.05", "O -2.39 -2.92 -0.38"]}}, "orbital_levels_from_the_vacuum_eV": {"about": "A thin slab's edges differ from a thick crystal's, and may be those of either face. An empty level within 1.2 eV of the vacuum is left out.", "r²SCAN+rVV10": {"clean_slab_over_the_whole_zone": {"highest_filled": -8.24, "lowest_empty": -6.9}, "free_adsorbate": {"highest_filled": -4.54}, "clean_slab_on_the_mesh": {"highest_filled": -8.37, "lowest_empty": -6.31}, "with_the_adsorbate_on_the_mesh": {"highest_filled": -3.36, "lowest_empty": -3.34, "shares_of_those_on_the_adsorbate": [0.08, 0.95]}}, "HSE06": {"clean_slab_over_the_whole_zone": {"highest_filled": -8.99, "lowest_empty": -6.78}, "free_adsorbate": {"highest_filled": -5.0}, "clean_slab_on_the_mesh": {"highest_filled": -9.12, "lowest_empty": -6.17}, "with_the_adsorbate_on_the_mesh": {"highest_filled": -3.09, "lowest_empty": -2.8, "shares_of_those_on_the_adsorbate": [0.0, 0.98]}}}, "notes_on_the_results": {"doubts": ["In HSE06, the slab with the adsorbate ended with another spin than that in which it was relaxed.", "In HSE06, the DFT code gave the warning gap_may_close for the slab with the adsorbate.", "With the adsorbate the slab has little or no gap in r²SCAN+rVV10, so the energy may depend more than usual on the cell, the mesh and the functional."]}, "runs_below": "They are those on the slab with its adsorbate, and any that ran out of memory. The references' had like inputs, and are left out with their warnings. The first steps were stopped after six on purpose, which the DFT code can call a failure.", "run_times": ["relaxations with a learned potential, and not DFT (155 atoms): 82 s on one shared H100.", "search for poses with the learned potential PET-MAD-S 1.6.0 and D3, 2 runs (155 atoms): 1,238 to 2,437 s each on 16 vCPUs (AMD EPYC, Intel Xeon).", "r²SCAN+rVV10 first steps from several poses in the DFT code, 4 runs (155 atoms): 1,216 to 3,846 s each on 8 vCPUs (AMD EPYC, Intel Xeon).", "r²SCAN+rVV10 relaxation, 4 runs (155 atoms): 634 to 3,271 s each on 8 vCPUs (AMD EPYC, Intel Xeon).", "r²SCAN+rVV10 single point, 6 runs (155 atoms): 943 to 3,473 s each on 16 vCPUs (AMD EPYC, Intel Xeon).", "r²SCAN+rVV10 relaxation, 4 runs (155 atoms): 599 to 6,028 s each on 16 vCPUs (AMD EPYC, Intel Xeon).", "rev-vdW-DF2 and RPBE single points (155 atoms): 683 s on 16 vCPUs (AMD EPYC).", "HSE06 single point (155 atoms): 2,253 s on 32 vCPUs (Intel Xeon).", "r²SCAN+rVV10 single point, 3 runs (155 atoms): 2,669 to 5,108 s each on 32 vCPUs (Intel Xeon).", "rev-vdW-DF2 single point (155 atoms): 1,168 s on 32 vCPUs (Intel Xeon).", "RPBE single point (155 atoms): 1,092 s on 32 vCPUs (Intel Xeon)."]}